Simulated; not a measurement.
{"formula": "RbBa2USe5", "space_group": "Immm", "property": "magnetic ordering temperature, exchange couplings and magnons", "method": {"name": "r²SCAN+rVV10 fit to collinear orders' energies, with a classical Monte Carlo", "program": "The DFT code and UppASD 6.0.2", "known_error": "Our tests had too few crystals with such spins to give its error."}, "notes": ["The couplings are from the energies of collinear orders, with the relaxed crystal held. 12 runs were made, in cells of up to 36 atoms. The k-meshes have 18 to 36 points.", "The Curie–Weiss temperature is much rougher than an ordering temperature, and can have the wrong sign where couplings compete.", "With the same couplings, quantum spins S would have mean-field and Curie–Weiss temperatures (S + 1)/S times as large as these classical ones.", "The remaining notes are on the crystal's structure and ground state.", "A partly filled 5f shell has several states in r²SCAN, and a calculation can end in one that is up to 0.1 eV per atom above the lowest, with another gap and another ranking of the magnetic orders.", "The ground state's moments on uranium are the spins alone, without the orbital moments that spin–orbit coupling brings. The real moments on uranium, and their order, may be quite different, or they may vanish.", "r²SCAN puts the filled 5f levels of uranium too high and the empty ones too low, so the real gap may be much wider than r²SCAN's.", "With spin–orbit coupling a gap in r²SCAN+rVV10 is usually too narrow, so it needn't be nearer the real one than the gap without.", "r²SCAN+rVV10 can choose the wrong magnetic order, or give one to a crystal that really has none."], "caution": "Some of these results are doubtful; see the notes after them.", "values": {"neel_temperature_K": null}, "structure": {"cell": {"a": 5.338, "b": 7.835, "c": 15.393}, "sites": [["Rb", "2a", 0, 0, 0], ["Ba", "4j", 0.5, 0, 0.2897], ["U", "2c", 0.5, 0.5, 0], ["Se", "2d", 0.5, 0, 0.5], ["Se", "8l", 0, 0.2371, 0.3691]], "relaxed_in": "r²SCAN+rVV10", "starting_structure": "a calculated one from the Alexandria database"}, "ground_state": {"method": "r²SCAN+rVV10", "program": "dft", "energy_above_hull_meV_per_atom": 33, "magnetic_order": "antiferromagnetic"}, "notes_on_the_results": {"notes": ["Because of the f moments of U, none of the figures below is given as a value.", "They are fitted to E = −Σ J e·e over pairs of unit vectors, so a positive J favours parallel spins. There are 3 couplings, out to 9.0 Å, which take in those of longer bonds. The fit misses the energies by 0.12 meV per spin, where those energies span 12 meV per spin. The spins are U 1.0 μB, as their shares of the net moment when all are parallel. Spin–orbit coupling is left out, and the functional describes the f moments of U badly, so what follows may be far from the truth.", "The chief couplings in meV, each with the first atom's number of such neighbours and how their spins lie: U–U −5.10 (2 at 5.34 Å, opposed), −0.55 (2 at 7.83 Å, opposed), −0.08 (8 at 9.04 Å, half opposed).", "All of one atom's couplings add up to: U +11.3 meV. In such a sum each counts as positive where it favours this order. In the model, parallel spins lie 12 meV per spin above this order, with the structure held.", "In the model this order is stable against every small turn, so no spiral, canting or other order lies lower.", "In a classical Monte Carlo (UppASD) it orders at 12 K, against 44 K in mean field. In one direction its order has next to no stiffness, since its layers or chains are hardly coupled or since couplings cancel, and a lone layer or chain of such spins never quite orders. So the Monte Carlo's figure is only an estimate: the temperature at which the order spreads across the finite sample that was simulated, or across one of its layers. Whether and where the real crystal orders would depend on its anisotropy and on quantum fluctuations, which are left out. The Curie–Weiss temperature is −46 K for these classical spins.", "Magnons, by UppASD's linear spin-wave theory without anisotropy: their band is 23 meV wide, and long waves travel at 18 km/s in the fastest direction. The long waves' speed in the slowest direction couldn't be settled."]}, "run_times": {"this_property": ["r²SCAN+rVV10 single point, 12 runs (spin-polarised): from 17 s (18 atoms, 30 k-points) to 53 s (18 atoms, 36 k-points) on 16 vCPUs (Intel Xeon), summing to 7.0 min.", "UppASD, classical Heisenberg Monte Carlo temperature scan with the model's ground state and spin waves (2 spins and 12 couplings per cell, supercells of some thousands of spins): 19 s on 16 vCPUs (Intel Xeon).", "Together these used 1.9 vCPU-hours."]}}